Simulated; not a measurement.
{"material": "amorphous SiO₂/largely crystalline HfO₂ with an oxide layer of Y", "family": "dipole layers between amorphous silica and largely crystalline hafnia", "design": {"dopant": "Y", "codopant": null, "share": 50}, "added_cations_1e14_per_cm2": {"Y": 7.26}, "method": "Learned potentials made this structure. NEP89 quenched the two films, and PET-MAD relaxed them, and then, with every mass set to 25 u, melted the middle of the stack at 5000 K, held it at 3200 K for 4.5 ps, cooled it to 1400 K in 9 ps and then to 100 K, and relaxed it. r²SCAN at 500 eV (PAW, Γ point, dipole correction) then relaxed it for up to 12 steps, towards 0.12 eV/Å. Atoms tagged 0 stayed where the potentials put them, and those tagged 2 moved as one body. The undoped stacks' and crystalline oxides' values were calculated beforehand in the DFT code, with the same PAW files. A threshold shift is the vacuum step of a blank, which is the same stack with a layer of HfO₂, less this stack's.", "check_against_measurements": "This method missed its check: for six elements, differences between mean shifts were 0.32 V off, where 0.25 was allowed and predicting no change gives 0.44. That supports a large change's direction, and not its size. The other quantities are unchecked. Measured with Y alone, in other stacks: −0.14 V for 0.1 nm of its oxide, and −0.22 V for 0.7 nm (Zheng et al., IEEE Transactions on Electron Devices, 2022).", "limits": "There is no silicon channel, gate metal or fixed charge, and the layer was put at the interface by hand. The potentials have no explicit long-range electrostatics. PET-MAD's energies favour large dipoles more than r²SCAN's do, so it probably exaggerates differences between layers. The slab's free faces can set its gap. The melt's height is fixed by an assumed volume for each oxide, which the added thickness mostly repeats.", "note": "This is one small glass. Its step scatters from glass to glass by 0.6 to 1.2 V, depending on the layer, so only the mean of many is a prediction. A state's shares are as the DFT code divides it among the atoms, and another division would give other shares.", "zero_of_the_shifts": "The blank only adds HfO₂ to HfO₂, which should shift nothing, yet its vacuum step lies 0.26 ± 0.05 V from that of the stack with no layer, for an unknown cause. So the zero of these shifts is unsure by about that much, and those from the blank were mostly more negative than the measured ones.", "threshold_shift_of_all_cells_V": {"mean": -0.468, "standard_error": 0.07, "cells": 128, "mean_from_the_stack_with_no_layer": -0.203}, "r2SCAN": {"vacuum_step_hafnia_less_silica_eV": -1.832, "slab_gap_eV": 4.291, "highest_filled_state_shares": {"Si": 0.01, "O": 0.95, "Hf": 0.03, "Y": 0.01}, "lowest_empty_state_shares": {"Si": 0.0, "O": 0.38, "Hf": 0.61, "Y": 0.0}, "threshold_shift_V": 0.138, "largest_force_left_eV_per_angstrom": 0.619, "dopants": {"Y": {"effective_coordination_number": 5.21, "oxygen_bond_angstrom": 2.263, "share_of_its_oxygens_on_Si": 0.59, "share_of_its_oxygens_on_Hf": 0.53}}, "Si_O_Si_bridges": 38, "oxygens_on_one_Si": 20, "O_O_bonds": 0}, "structure_from_the_learned_potentials": {"cell_angstrom": [10.5, 10.5, 29.0], "elements": "Si O O O O O Si O O O O O Si Si O Si O O O Si O O O Si O Si Si Si O O Si Si O Si Si Si O O O Si Si O Si O O Si O O O O O Si O Si O O O O Si O Si O Si O O O O O O O O O O O O O O O Hf Hf O O O O O Hf Hf Hf Hf O O O O O O O Hf O Hf Hf O Hf O Hf Hf O O O O O Hf O O O O O O Hf O O O Hf O O Hf Hf O Hf O O Hf O Hf Hf O Hf O O O O O O Hf Hf O Y Y O O Y O Y Y O Y O O Y O O Y O O O", "tags": "11011111001111111000010010000111011000100000100000101010101000101110011111122212122121211121221121222221222111211212211212111112221221221112221111111111111111111111", "positions_angstrom": [[9.25, 2.69, 11.421], [5.642, 8.551, 11.839], [5.498, 1.942, 7.717], [7.865, 2.008, 11.93], [3.289, 1.201, 15.939], [3.859, 7.457, 10.009], [2.544, 6.724, 9.399], [5.588, 9.521, 14.596], [8.62, 5.064, 6.618], [3.021, 6.167, 7.924], [2.647, 0.792, 12.092], [8.941, 4.133, 10.77], [4.925, 8.618, 10.398], [10.225, 3.61, 16.454], [7.976, 7.033, 13.827], [0.331, 8.936, 14.59], [6.728, 5.38, 11.172], [2.45, 4.68, 5.715], [6.457, 4.384, 7.947], [3.416, 8.642, 6.179], [3.221, 0.674, 7.357], [8.312, 5.968, 9.084], [1.993, 8.897, 6.975], [6.089, 3.212, 6.895], [8.507, 9.192, 12.373], [8.752, 9.887, 7.24], [2.376, 6.126, 6.409], [6.188, 8.374, 7.73], [5.011, 3.895, 5.892], [3.867, 1.88, 9.859], [2.788, 5.23, 12.015], [3.903, 0.825, 11.136], [9.232, 0.253, 5.94], [8.256, 5.566, 10.634], [0.6, 3.862, 13.77], [0.744, 7.982, 7.501], [3.233, 3.182, 7.71], [9.786, 8.64, 7.412], [1.196, 7.596, 9.04], [7.53, 5.58, 7.734], [8.826, 3.444, 6.519], [0.48, 1.343, 7.558], [0.002, 1.269, 5.998], [3.533, 9.895, 5.148], [2.15, 5.67, 10.568], [3.462, 3.5, 6.111], [7.404, 2.807, 6.048], [4.726, 8.61, 7.112], [8.807, 0.345, 8.559], [3.287, 2.171, 5.204], [0.033, 0.017, 14.315], [3.953, 1.818, 8.259], [10.194, 3.06, 12.701], [2.821, 0.724, 5.751], [10.46, 7.796, 13.493], [9.991, 2.781, 5.591], [5.24, 1.189, 12.022], [9.069, 2.975, 8.061], [8.982, 7.724, 12.715], [6.768, 6.92, 7.312], [9.789, 1.638, 8.618], [0.836, 6.633, 6.571], [5.549, 8.298, 15.671], [7.237, 9.408, 7.066], [4.086, 9.971, 10.272], [10.055, 1.888, 10.214], [3.795, 4.008, 11.837], [3.229, 7.18, 5.498], [1.272, 0.677, 5.237], [9.061, 6.704, 11.465], [9.837, 8.712, 15.875], [6.139, 8.566, 9.318], [9.636, 2.223, 16.008], [1.074, 1.947, 19.43], [9.144, 1.858, 20.143], [10.112, 5.318, 23.802], [2.054, 5.324, 23.842], [7.622, 3.576, 22.034], [2.362, 1.766, 17.647], [0.906, 0.068, 23.422], [1.209, 3.543, 17.1], [10.149, 3.568, 21.845], [2.056, 8.817, 23.842], [5.892, 5.919, 18.86], [4.856, 5.33, 23.783], [10.29, 0.182, 19.428], [3.487, 8.822, 22.307], [10.32, 3.504, 19.738], [2.353, 5.302, 17.736], [1.359, 6.568, 16.503], [4.858, 1.829, 23.785], [0.735, 8.73, 19.21], [10.148, 7.07, 21.846], [4.897, 7.074, 21.825], [4.136, 1.793, 20.214], [6.65, 3.382, 19.078], [8.74, 5.326, 22.33], [10.178, 4.585, 15.078], [8.739, 1.826, 22.329], [0.907, 7.07, 23.424], [7.625, 7.078, 22.034], [6.147, 0.078, 23.417], [4.856, 8.827, 23.781], [9.284, 0.336, 16.028], [0.908, 3.569, 23.424], [2.368, 0.07, 22.024], [4.896, 3.573, 21.829], [3.681, 5.166, 16.121], [8.848, 10.4, 18.009], [3.729, 5.264, 20.259], [6.149, 3.577, 23.417], [7.32, 5.273, 16.492], [9.396, 4.063, 17.813], [7.296, 5.327, 23.846], [5.733, 2.804, 16.167], [2.371, 3.573, 22.027], [10.112, 8.826, 23.801], [7.517, 8.907, 18.491], [1.542, 2.826, 14.486], [2.058, 1.819, 23.841], [0.854, 5.39, 19.314], [6.149, 7.077, 23.414], [5.338, 6.856, 14.937], [6.191, 0.064, 18.211], [4.571, 7.097, 19.751], [7.595, 5.002, 18.52], [8.868, 8.854, 20.154], [3.488, 1.822, 22.31], [7.299, 1.829, 23.852], [7.621, 0.079, 22.035], [4.813, 3.607, 19.701], [7.296, 8.829, 23.847], [3.487, 5.325, 22.309], [4.797, 10.4, 19.69], [2.368, 7.073, 22.022], [8.739, 8.828, 22.328], [6.036, 8.586, 19.744], [3.58, 8.87, 20.247], [3.447, 3.473, 18.23], [4.895, 0.076, 21.828], [10.116, 1.819, 23.798], [10.147, 0.066, 21.843], [10.174, 7.095, 19.69], [5.591, 4.608, 15.629], [3.386, 0.133, 18.295], [5.878, 6.609, 12.816], [2.938, 6.824, 14.884], [8.877, 5.231, 20.183], [3.106, 7.024, 18.415], [8.856, 6.701, 15.84], [0.813, 0.342, 17.44], [6.941, 10.471, 12.956], [2.132, 0.856, 14.122], [5.934, 4.453, 13.707], [2.186, 8.86, 17.464], [8.753, 7.046, 18.192], [3.584, 6.444, 12.79], [5.506, 0.751, 16.23], [1.494, 5.054, 13.087], [7.589, 0.514, 15.113], [5.849, 3.352, 11.851], [6.92, 8.251, 16.594], [1.906, 8.906, 14.952], [4.161, 8.492, 16.468]]}, "structure_after_r2SCAN": {"cell_angstrom": [10.5, 10.5, 29.0], "elements": "Si O O O O O Si O O O O O Si Si O Si O O O Si O O O Si O Si Si Si O O Si Si O Si Si Si O O O Si Si O Si O O Si O O O O O Si O Si O O O O Si O Si O Si O O O O O O O O O O O O O O O Hf Hf O O O O O Hf Hf Hf Hf O O O O O O O Hf O Hf Hf O Hf O Hf Hf O O O O O Hf O O O O O O Hf O O O Hf O O Hf Hf O Hf O O Hf O Hf Hf O Hf O O O O O O Hf Hf O Y Y O O Y O Y Y O Y O O Y O O Y O O O", "tags": "11011111001111111000010010000111011000100000100000101010101000101110011111122212122121211121221121222221222111211212211212111112221221221112221111111111111111111111", "positions_angstrom": [[9.099, 2.57, 11.376], [5.529, 8.544, 11.807], [5.498, 1.942, 7.717], [7.95, 1.674, 12.024], [3.211, 0.887, 15.772], [3.774, 7.442, 10.029], [2.503, 6.675, 9.391], [5.66, 9.133, 14.476], [8.62, 5.064, 6.618], [3.021, 6.167, 7.924], [2.675, 0.566, 11.971], [8.259, 3.792, 10.711], [4.89, 8.563, 10.34], [10.19, 3.308, 16.305], [7.983, 6.715, 13.82], [0.37, 8.608, 14.55], [6.543, 5.55, 11.137], [2.45, 4.68, 5.715], [6.457, 4.384, 7.947], [3.416, 8.642, 6.179], [3.221, 0.674, 7.357], [8.316, 5.88, 9.103], [1.993, 8.897, 6.975], [6.089, 3.212, 6.895], [8.398, 8.78, 12.301], [8.752, 9.887, 7.24], [2.376, 6.126, 6.409], [6.188, 8.374, 7.73], [5.011, 3.895, 5.892], [3.866, 1.869, 9.853], [2.782, 5.072, 11.912], [3.938, 0.736, 11.045], [9.232, 0.253, 5.94], [8.079, 5.411, 10.623], [0.507, 3.733, 13.618], [0.744, 7.982, 7.501], [3.233, 3.182, 7.71], [9.786, 8.64, 7.412], [1.171, 7.566, 9.04], [7.53, 5.58, 7.734], [8.826, 3.444, 6.519], [0.48, 1.343, 7.558], [0.002, 1.269, 5.998], [3.533, 9.895, 5.148], [2.127, 5.557, 10.504], [3.462, 3.5, 6.111], [7.404, 2.807, 6.048], [4.726, 8.61, 7.112], [8.807, 0.345, 8.559], [3.287, 2.171, 5.204], [0.057, -0.328, 14.221], [3.953, 1.818, 8.259], [10.02, 3.334, 12.453], [2.821, 0.724, 5.751], [10.481, 7.487, 13.435], [9.991, 2.781, 5.591], [5.255, 1.105, 11.95], [9.069, 2.975, 8.061], [8.984, 7.366, 12.691], [6.768, 6.92, 7.312], [9.789, 1.638, 8.618], [0.836, 6.633, 6.571], [5.582, 8.036, 15.683], [7.237, 9.408, 7.066], [4.171, 9.962, 10.08], [10.052, 1.911, 10.203], [3.703, 3.788, 11.788], [3.229, 7.18, 5.498], [1.272, 0.677, 5.237], [9.132, 6.247, 11.523], [9.863, 8.403, 15.812], [6.146, 8.458, 9.321], [9.61, 1.912, 15.889], [1.051, 1.655, 19.272], [9.138, 1.542, 20.002], [10.149, 5.005, 23.655], [2.092, 5.011, 23.695], [7.66, 3.263, 21.887], [2.308, 1.482, 17.472], [0.944, -0.245, 23.275], [1.188, 3.234, 16.903], [10.186, 3.254, 21.698], [2.093, 8.504, 23.695], [6.025, 5.872, 18.63], [4.893, 5.017, 23.636], [10.297, -0.139, 19.278], [3.524, 8.51, 22.16], [10.298, 3.189, 19.596], [2.325, 4.982, 17.603], [1.231, 6.17, 16.397], [4.895, 1.516, 23.638], [0.773, 8.418, 19.073], [10.186, 6.757, 21.699], [4.935, 6.762, 21.678], [4.142, 1.482, 20.11], [6.574, 3.171, 18.868], [8.777, 5.012, 22.183], [10.119, 4.337, 14.975], [8.776, 1.513, 22.182], [0.944, 6.757, 23.277], [7.662, 6.764, 21.887], [6.185, -0.235, 23.27], [4.894, 8.514, 23.634], [9.274, 0.008, 15.921], [0.945, 3.256, 23.277], [2.406, -0.243, 21.877], [4.934, 3.26, 21.682], [3.586, 4.782, 15.953], [8.853, 10.075, 17.895], [3.805, 4.984, 20.095], [6.186, 3.264, 23.27], [7.314, 4.937, 16.352], [9.396, 3.788, 17.668], [7.334, 5.014, 23.699], [5.622, 2.477, 15.861], [2.408, 3.26, 21.88], [10.149, 8.513, 23.654], [7.515, 8.594, 18.39], [1.306, 2.52, 14.194], [2.096, 1.506, 23.694], [0.879, 5.067, 19.202], [6.186, 6.764, 23.267], [5.154, 6.61, 15.024], [6.244, -0.186, 18.122], [4.6, 6.826, 19.58], [7.594, 4.756, 18.37], [8.902, 8.533, 20.023], [3.525, 1.509, 22.163], [7.336, 1.516, 23.705], [7.658, -0.234, 21.888], [4.768, 3.269, 19.566], [7.334, 8.516, 23.7], [3.524, 5.012, 22.162], [4.822, 10.107, 19.544], [2.405, 6.76, 21.875], [8.776, 8.515, 22.181], [6.056, 8.346, 19.68], [3.58, 8.566, 20.07], [3.412, 3.155, 18.106], [4.933, -0.237, 21.681], [10.154, 1.506, 23.651], [10.184, -0.247, 21.696], [10.215, 6.789, 19.547], [5.558, 4.326, 15.504], [3.386, -0.046, 18.203], [5.819, 6.654, 12.881], [2.739, 6.36, 14.708], [8.89, 4.911, 20.048], [3.178, 6.704, 18.165], [8.915, 6.379, 15.782], [0.808, 0.018, 17.313], [6.981, 10.293, 12.857], [2.079, 0.613, 13.956], [5.872, 4.378, 13.592], [2.294, 8.626, 17.376], [8.799, 6.73, 18.083], [3.579, 6.278, 12.68], [5.452, 0.403, 16.125], [1.531, 4.897, 13.074], [7.573, 0.199, 15.051], [5.798, 3.296, 11.753], [7.021, 7.921, 16.486], [1.948, 8.523, 14.917], [4.428, 8.575, 16.654]]}, "run_times": ["melt and quench of 2 cells with the learned potential PET-MAD, 64 runs (164 atoms): 2,638 to 8,267 s each on 4 vCPUs (AMD EPYC, Intel Xeon).", "r²SCAN relaxation, 128 runs (164 atoms): 107 to 719 s each on 16 vCPUs (AMD EPYC, Intel Xeon).", "HSE06 single point, 4 runs (164 atoms): 399 to 619 s each on 16 vCPUs (AMD EPYC, Intel Xeon)."]}